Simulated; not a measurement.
{"formula": "LiUO2(AsO4)·4H2O", "space_group": "P4/n", "property": "refractive index and optical absorption", "method": {"name": "r²SCAN+rVV10 by independent particles, moved to HSE06's gap, without excitons, local fields, phonons or spin–orbit coupling", "program": "dft", "known_error": "In our tests on 54 crystals with direct gaps over 1.2 eV, it missed the refractive index measured below the gap by 3% on average, while Abbe numbers were about a quarter too high, and absorption near the edge was often only half the measured."}, "notes": ["The onsets share the error of HSE06's gap.", "The remaining notes are on the crystal's structure and ground state.", "Where empty 5f levels set the gap, that in r²SCAN+rVV10 can be far narrower than a hybrid functional's, and we haven't tested it against measurement.", "With spin–orbit coupling a gap in r²SCAN+rVV10 is usually too narrow, so it needn't be nearer the real one than the gap without."], "caution": "Some of these results are doubtful; see the notes after them.", "values": {"refractive_index_at_long_wavelengths": 1.61, "electronic_permittivity": 2.6, "refractive_index_at_589_nm": 1.63, "refractive_index_at_589_nm_by_polarisation": {"across c": 1.6, "along c": 1.69}, "birefringence_at_long_wavelengths": 0.091, "birefringence_at_589_nm": 0.09, "abbe_number": 53, "onset_of_direct_absorption_at_1_per_μm_eV": 5.34, "onset_above_band_gap_eV": 0.32, "onset_of_direct_absorption_at_10_per_μm_eV": 6.0, "direct_absorption_at_589_nm_per_μm": 0, "efficiency_of_an_ideal_solar_cell_0.5_μm_thick_by_direct_absorption_percent": 0.0}, "structure": {"origin_choice": 2, "cell": {"a": 6.993, "c": 9.052}, "sites": [["Li", "2a", 0.25, 0.75, 0], ["U", "2c", 0.25, 0.25, 0.3889], ["H", "8g", 0.0807, 0.1087, 0.8918], ["H", "8g", 0.0717, 0.8376, 0.2229], ["As", "2b", 0.25, 0.75, 0.5], ["O", "2c", 0.25, 0.25, 0.1914], ["O", "2c", 0.25, 0.25, 0.5863], ["O", "8g", 0.0283, 0.8052, 0.1231], ["O", "8g", 0.0713, 0.6824, 0.6134]], "relaxed_in": "r²SCAN+rVV10", "starting_structure": "a measured one, of the deuterated compound, from the Crystallography Open Database"}, "ground_state": {"method": "r²SCAN+rVV10", "program": "dft", "energy_above_hull_meV_per_atom": 0, "magnetic_order": "none"}, "notes_on_the_results": {"notes": ["Every transition is moved up by 2.07 eV, which makes the least direct gap 5.02 eV, as in HSE06. That is also its band gap.", "The transition across r²SCAN+rVV10's least direct gap, at Z, is forbidden or nearly so: its Kane energy 2|p|²/m is under 0.01 eV. No transition at that point up to 3.0 eV higher has a mean Kane energy of 1 eV.", "Direct absorption that is under 1 per μm, but can still matter in a thick piece, begins at the least direct gap of 5.02 eV.", "The polarisations' onsets lie close together: their spread, from where one reaches 1 per μm to where all do, is 0.01 eV.", "Up to 12 eV, the mean ε₂, smoothed, has peaks of 1.3 at 6.2 eV, 0.75 at 7.1 eV, 1.0 at 8.0 eV and 3.1 at 9.7 eV.", "Local fields would lower the index and the absorption most for light polarised perpendicular to its layers. In our tests on four layered semiconductors, that index less the one within the layers was 0.2 to 0.6 too high, so a large birefringence may be half the real one, and a small one many times too small or of the wrong sign. With an empty 5f shell, the real absorption can begin far under HSE06's gap. UO₃'s begins about 1 eV under it (Wei et al., Chem. Sci. 16, 6744, 2025), and uranyl salts absorb from 2.5 eV (Skrodzki et al., Sci. Rep. 8, 11629, 2018), though our HSE06 gives UO₂F₂ a gap of 5.0 eV. If p, d or f levels of uranium form a band edge, spin–orbit coupling mixes them, which can brighten a weak or forbidden transition, though not one that parity forbids. r²SCAN+rVV10 misplaces the f levels of uranium, so the transitions from or to them are unreliable.", "Spin–orbit coupling, which is left out, narrows the least direct gap by 0.38 eV, and may move the onsets by as much.", "A uranyl group also absorbs light from about 2.5 eV (Skrodzki et al., 2018, Sci. Rep. 8, 11629), by an excitation within the group, which a band gap leaves out."]}, "run_times": {"this_property": ["HSE06 single point (42 atoms, 32 k-points): 2.7 min on 16 vCPUs (AMD EPYC).", "r²SCAN+rVV10 single point with independent-particle optics, 2 runs (42 atoms, 36 k-points): 19 s (1 k-point for the optics, 84 empty bands) and 3.3 min (129 empty bands) on 16 vCPUs (AMD EPYC).", "Together these used 1.7 vCPU-hours."]}}